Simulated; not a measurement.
{"step": "CF4* → CF3* + F*", "face": "Mo(110)", "about": "Part of a network of reactions for the thermal atomic layer deposition of Mo on itself. The slab was cut from the crystal at rev-vdW-DF2's lattice (a = 3.149 Å), and is 6.7 Å thick, with its lowest 50% of atoms held. In rev-vdW-DF2's tests of this slab with Cl, CO and an adatom, a finer k-mesh than the energies' moved an energy of adsorption by up to 0.03 eV (1.5%), a wider cell (where the site was the same) by 0.02 eV (0.8%), and more held layers by 0.02 eV (0.9%), where the percentages are of those energies' mean size. ", "method": "Plane-wave PAW DFT in our DFT code. rev-vdW-DF2 made the structures and vibrations, from starts that learned potentials proposed, and r²SCAN+rVV10, optB88-vdW and RPBE are single points on those structures. optB88-vdW is close kin to rev-vdW-DF2, so their agreement shows little, and RPBE has no dispersion, so it binds large fragments too weakly. A star marks what is adsorbed. Each fragment is alone in its cell on a clean face, where a film that grows is crowded and rough. Energies are electronic, with no zero-point energy unless they say so. The slab is Mo64, with its lowest 32 atoms held, in a cell of 1.12 nm² by 25 Å, with a dipole correction. Its k-mesh is 2×2 shifted for structures and 3×3 for energies, which are extrapolated from a Gaussian smearing of 0.2 eV. Each energy had a search for lower electronic states. rev-vdW-DF2's also tested for a magnet, and the other methods have spin only where it found one. Wavenumbers are with the slab held still, so by the reduced mass the stretch of a bond to one of its atoms is too low, by up to about half where that atom is much the lighter. Reactants and products are each at their lowest found, and apart, from runs that aren't among those timed here. Free molecules and solids were relaxed in rev-vdW-DF2 too, in cells and meshes of their own, and each method has one cutoff for them and the slab. Atoms count as bonded within 1.22 times the sum of their covalent radii plus 0.1 Å, and hollows of different stacking aren't told apart.", "search": "The learned potential PET-MAD began 18 scans and 40 guesses with the bonds half made, and refined the lowest, which it also tried at 24 other places. Another learned potential climbed from 32 copies of the lowest tops. DFT tried 4 of the lowest paths, and a lower one may exist. Moves between sites and conformers are taken to be faster than the step. One calculator jumped between all these structures, which is the likely cause of any warning on its trajectory's energy.", "known_errors": ["Against 15 barriers of small molecules on Ru, Rh, Ir and NiAl, derived from measurements (three are those of functionals that match molecular beams, one of them RPBE), the mean absolute error was 0.41 eV (46% of the mean size) in rev-vdW-DF2, 0.50 (55%) in r²SCAN+rVV10, 0.35 (39%) in optB88-vdW and 0.16 (18%) in RPBE. On average rev-vdW-DF2 put the 7 from the gas 0.56 eV (77%) too low, the 5 splittings on the surface 0.29 eV (31%) too low and the 3 recombinations 0.28 eV (22%) too high. In rev-vdW-DF2, 29 differences between them of over 0.2 eV (0.87 on average) were 58% off, and 86% had the right sign. So rev-vdW-DF2 missed our pass mark (0.2 eV and 25%, with differences under 50% off and 85% right in sign). RPBE met it. Trends between faces are barely tested. No measured case had a halogen, a precursor or a large ligand, or was on Mo or a silicide.", "A random 162 steps were searched again on PET-MAD alone, about three times as hard and from another seed. In rev-vdW-DF2 its top was over 0.1 eV lower (about 14% of a typical barrier) in 24, and that much higher in 11. Only 10 of the lower ones were converged saddles that lead to the products, and those were at most 0.5 eV lower.", "As a test of the program alone, VASP made r²SCAN+rVV10 single points on the same structures for 1099 steps of smaller fragments without spin. Its barriers differed from our DFT code's by a mean 0.004 eV (0.6% of their mean size), and by at most 0.03."], "outcome": "The top is a saddle that was converged on DFT's forces, with a negative curvature along its mode. DFT relaxations from its two sides gave the structures before and after it. Those could stop at 0.05 eV/Å, so either may be a shelf and no true minimum.", "top_above_the_reactants_eV": {"rev-vdW-DF2": 1.06, "r²SCAN+rVV10": 1.16, "optB88-vdW": 1.0, "RPBE": 1.34, "range": "0.34 eV, 30% of their mean size (0.16 eV without RPBE)"}, "top_above_the_free_molecule_eV": {"rev-vdW-DF2": 0.92, "r²SCAN+rVV10": 0.95, "optB88-vdW": 0.8, "RPBE": 1.4, "range": "0.60 eV, 59% of their mean size (0.15 eV without RPBE)", "signs": "agree"}, "reaction_energy_eV": {"rev-vdW-DF2": -1.81, "r²SCAN+rVV10": -1.99, "optB88-vdW": -1.93, "RPBE": -1.12, "range": "0.87 eV, 51% of their mean size (0.18 eV without RPBE)", "signs": "agree"}, "rates": {"about": "By transition-state theory, at kT/h over the highest in free energy of the top and the two sides, with no tunnelling, diffusion or count of equivalent paths. Where two fragments meet, a constant is per site, and is to be multiplied by both coverages. The adsorbate's atoms vibrate harmonically on a rigid slab, with imaginary modes and those under 50 cm⁻¹ raised to that, which understates the entropy of what is loosely bound.", "°C": [200, 300, 400], "forward": {"rev-vdW-DF2_zero_point_change_to_the_top_eV": -0.08, "rev-vdW-DF2_prefactor_over_the_top_at_300_°C_per_s": "3.8e+12", "log10_rate_constant_per_s": {"rev-vdW-DF2": [2.0, 3.9, 5.3], "r²SCAN+rVV10": [1.0, 3.1, 4.6], "optB88-vdW": [2.6, 4.4, 5.7], "RPBE": [-0.9, 1.5, 3.2], "range": [3.5, 2.9, 2.5], "range_without_RPBE": [1.6, 1.3, 1.1]}}, "backward": {"rev-vdW-DF2_zero_point_change_to_the_top_eV": 0.02, "rev-vdW-DF2_prefactor_over_the_top_at_300_°C_per_s": "7.4e+13", "log10_rate_constant_per_s": {"rev-vdW-DF2": [-17.0, -11.6, -7.8], "r²SCAN+rVV10": [-19.9, -14.0, -9.8], "optB88-vdW": [-17.7, -12.1, -8.3], "RPBE": [-12.6, -7.9, -4.7], "range": [7.3, 6.1, 5.1], "range_without_RPBE": [2.9, 2.4, 2.0]}}, "from_the_gas": {"about": "Of an ideal gas that is trapped at every collision, and then either leaves or takes this step, on 15 sites a nm².", "collisions_per_site_and_s_at_10_Pa": [8600.0, 7800.0, 7200.0], "log10_chance_per_collision": {"rev-vdW-DF2": [-11.5, -9.7, -8.3], "r²SCAN+rVV10": [-11.9, -10.0, -8.6], "optB88-vdW": [-10.3, -8.7, -7.5], "RPBE": [-16.7, -13.9, -11.9], "range": [6.4, 5.2, 4.4], "range_without_RPBE": [1.6, 1.3, 1.1]}}}, "in_rev-vdW-DF2": {"apart": {"CF4*": "no bond to the slab", "F*": "F to 3 Mo", "CF3*": "F to 1 Mo (×2); C to 1 Mo"}, "along_the_path": {"before": {"eV_against_the_top_on_the_structures_mesh": -1.01, "parting_C2–F3_Å": 1.34, "bonded": "no bond to the slab"}, "top": {"eV_against_the_top_on_the_structures_mesh": 0.0, "parting_C2–F3_Å": 1.87, "bonded": "F to 2 Mo"}, "after": {"eV_against_the_top_on_the_structures_mesh": -2.86, "parting_C2–F3_Å": 3.98, "bonded": "F to 1 Mo (×2); C to 1 Mo; F to 3 Mo"}}, "at_the_top": {"bonds_to_the_slab_Å": {"F3–Mo(s)": [2.29, 2.34]}, "own_bonds_Å": {"F1–C2": 1.31, "C2–F4": 1.31, "C2–F5": 1.31}, "bader_charge_e": -0.39, "bader_charges_e": {"F1": -0.62, "C2": 2.12, "F3": -0.65, "F4": -0.61, "F5": -0.63}, "work_function_eV": {"clean": 4.84, "with_it": 4.42}, "d_band_centre_of_the_bonded_atoms_when_clean_eV": -0.21, "moment_of_the_cell_μB": 0.31, "largest_move_of_a_slab_atom_Å": 0.07, "wavenumbers_cm-1": "401i 19 21 24 71 108 131 226 248 504 508 660 908 1256 1263", "structure_Å": "F1 0.00 0.00 3.70; C2 0.78 -1.04 3.55; F3 1.57 -0.86 1.86; F4 1.78 -1.06 4.39; F5 0.12 -2.18 3.53; Mo(s) 1.85 -2.30 0.04; Mo(s) 0.83 0.31 0.04"}}, "notes": ["No barrier was sought between the gas and its adsorbed state."], "run_times": ["a search for a fragment's poses with the learned potential PET-MAD (69 atoms): 383 s on 16 vCPUs (AMD EPYC).", "a search for a step's saddles with the learned potential PET-MAD (69 atoms): 1,498 s on 16 vCPUs (AMD EPYC).", "rev-vdW-DF2 search for a saddle and its ends in our DFT code, with the learned potential PET-MAD choosing the steps, 3 runs (69 atoms): 705 to 2,306 s each on 16 vCPUs (AMD EPYC).", "rev-vdW-DF2 relaxation of a slab in our DFT code (64 atoms): 29 s on 16 vCPUs (AMD EPYC).", "rev-vdW-DF2 single point on a slab in our DFT code, with a search for lower electronic states, 4 runs (64 to 69 atoms): 20 to 620 s each on 16 vCPUs (AMD EPYC, Intel Xeon).", "r²SCAN+rVV10 single point on a slab in our DFT code, with a search for lower electronic states, 3 runs (64 to 69 atoms): 166 to 660 s each on 16 vCPUs (AMD EPYC).", "optB88-vdW single point on a slab in our DFT code, with a search for lower electronic states, 3 runs (64 to 69 atoms): 41 to 378 s each on 16 vCPUs (AMD EPYC).", "RPBE single point on a slab in our DFT code, with a search for lower electronic states, 3 runs (64 to 69 atoms): 45 to 304 s each on 16 vCPUs (AMD EPYC).", "searches for saddles and their ends with a learned potential, and not DFT (69 atoms): 19 s on one shared H100.", "rev-vdW-DF2 force constants of an adsorbate by finite differences in our DFT code, 2 runs (69 atoms): 589 to 1,223 s each on 16 vCPUs (AMD EPYC)."]}